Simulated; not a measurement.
{"formula": "MnInBr3", "space_group": "Pnma", "property": "electric field gradients and quadrupole couplings", "method": {"name": "r²SCAN+U+rVV10 (U = 1.7 eV on Mn)", "program": "dft", "known_error": "In our tests on 74 crystals, none a known magnet or with a U, 83 quadrupole couplings lay typically 10% from the measured ones, but small ones can be far off, and in four salts with nearly degenerate d orbitals Fe's Mössbauer splittings were mostly 1.6 to 3 times too large."}, "notes": ["The gradients are for atoms at rest. Vzz is the tensor's principal value of largest size. A coupling is the size of eQVzz/h, for the isotope's tabulated quadrupole moment Q (Stone, IAEA, INDC(NDS)-0833, 2021). A site's number counts its element's sites in the structure's order.", "Spin–orbit coupling is left out, which can move the gradients at and beside In. In our tests it moved some heavy elements' by next to nothing, and Bi's in Bi₂Se₃ by over half.", "The gradients are those of the magnetic state, whose order, uneven filling of the orbitals or slight distortion can give a site a gradient or an asymmetry that the structure's symmetry forbids. Where it makes a site's atoms differ, the largest is given. An NQR line leaves out the hyperfine field of that order, which would split it.", "The remaining notes are on the crystal's structure and ground state.", "In our tests on five chlorides and bromides, the gap in r²SCAN with a U was up to 1.5 eV too narrow.", "r²SCAN+U+rVV10 can choose the wrong magnetic order, or give one to a crystal that really has none."], "caution": "Some of these results are doubtful; see the notes after them.", "values": {"sites": {"Mn": {"Vzz_1e21_V_per_m2": 0.99, "asymmetry": 0.88, "isotope": "55Mn", "quadrupole_coupling_size_MHz": 7.91, "highest_NQR_line_MHz": 2.13}, "In": {"Vzz_1e21_V_per_m2": -2.35, "asymmetry": 0.3, "isotope": "115In", "quadrupole_coupling_size_MHz": 43.9, "highest_NQR_line_MHz": 7.26}, "Br1": {"Vzz_1e21_V_per_m2": -3.65, "asymmetry": 0.39, "Vzz_axis": "at 47° to its shortest bond (to Mn)", "isotope": "79Br", "quadrupole_coupling_size_MHz": 27.2, "highest_NQR_line_MHz": 14.0}, "Br2": {"Vzz_1e21_V_per_m2": -10.8, "asymmetry": 0.45, "Vzz_axis": "at 82° to its shortest bond (to Mn)", "isotope": "79Br", "quadrupole_coupling_size_MHz": 80.3, "highest_NQR_line_MHz": 41.5}, "Br3": {"Vzz_1e21_V_per_m2": -8.19, "asymmetry": 0.48, "Vzz_axis": "along b", "isotope": "79Br", "quadrupole_coupling_size_MHz": 61.1, "highest_NQR_line_MHz": 31.7}}}, "structure": {"cell": {"a": 9.398, "b": 3.961, "c": 15.195}, "sites": [["Mn", "4c", 0.1626, 0.25, 0.0559], ["In", "4c", 0.4611, 0.25, 0.8245], ["Br", "4c", 0.0241, 0.25, 0.8967], ["Br", "4c", 0.1706, 0.25, 0.4965], ["Br", "4c", 0.2792, 0.25, 0.2118]], "relaxed_in": "r²SCAN+U+rVV10 (U = 1.7 eV on Mn)", "starting_structure": "a calculated one from the Materials Project"}, "ground_state": {"method": "r²SCAN+U+rVV10", "program": "dft", "energy_above_hull_meV_per_atom": 0, "magnetic_order": "antiferromagnetic"}, "notes_on_the_results": {"notes": ["By Löwdin's projections, Br1's p orbital along the axis of Vzz holds 1.87 electrons, and the two across it 1.85 each on average; Br2's p orbital along the axis of Vzz holds 1.87 electrons, and the two across it 1.82 each on average; Br3's p orbital along the axis of Vzz holds 1.84 electrons, and the two across it 1.80 each on average. These counts move charge from anions to cations, so they compare only between sites with like neighbours, and to about 0.03 electron. In our tests an imbalance of under 0.2 electron followed the gradient poorly.", "Where the asymmetry is near 1, Vzz's sign and axis say little."]}, "run_times": {"this_property": ["r²SCAN+U+rVV10 single point with electric field gradients (20 atoms, 72 k-points, spin-polarised): 47 s on 16 vCPUs (AMD EPYC).", "r²SCAN+U+rVV10 single point (20 atoms, 72 k-points, spin-polarised): 53 s on 16 vCPUs (AMD EPYC).", "Together these used 27 vCPU-minutes."]}}